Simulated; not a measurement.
{"formula": "HfGeTe3", "space_group": "Pnma", "property": "spin–orbit splittings at the band edges", "method": {"name": "r²SCAN with spin–orbit coupling", "program": "dft", "known_error": "In our tests on 11 semiconductors with no atom heavier than tellurium, r²SCAN's split-off energies were typically 5% under the measured ones (in Carrier and Wei, arXiv:cond-mat/0403409), while its gaps are usually too narrow, and its spin splittings have had only one test against measurement (Sakano et al., arXiv:1205.3005)."}, "notes": ["The bands, and so the gap, were made self-consistent with spin–orbit coupling, with no atom moved.", "The crystal has an inversion, which with time reversal keeps every level twofold, so no band's spins are split.", "The remaining notes are on the crystal's structure and ground state.", "The ground state's band edges weren't searched for again with spin–orbit coupling, so its gap with that may be too wide. The ground state's two gaps alone don't show whether spin–orbit coupling has inverted the bands.", "With spin–orbit coupling a gap in r²SCAN+rVV10 is usually too narrow, unless the bands are inverted, so it needn't be nearer the real one than the gap without."], "caution": "Some of these results are doubtful; see the notes after them.", "values": {"r²SCAN_gap_without_the_coupling_eV": 0.31, "r²SCAN_gap_with_the_coupling_eV": 0.15, "valence_top_at": "Γ", "conduction_bottom_at": "Γ", "valence_spin_splitting_meV": 0, "valence_spin_splitting_coefficient_α_eV_Å": 0, "conduction_spin_splitting_meV": 0, "conduction_spin_splitting_coefficient_α_eV_Å": 0}, "structure": {"cell": {"a": 10.42, "b": 4.002, "c": 15.173}, "sites": [["Hf", "4c", 0.1562, 0.25, 0.0441], ["Ge", "4c", 0.0696, 0.25, 0.646], ["Te", "4c", 0.0119, 0.25, 0.8828], ["Te", "4c", 0.1698, 0.25, 0.4763], ["Te", "4c", 0.2779, 0.25, 0.2135]], "relaxed_in": "r²SCAN+rVV10", "starting_structure": "a calculated one from the Alexandria database"}, "ground_state": {"method": "r²SCAN+rVV10", "program": "dft", "energy_above_hull_meV_per_atom": 40, "magnetic_order": "none"}, "notes_on_the_results": {"notes": ["In so narrow a gap the coupling may have inverted the bands, which this calculation doesn't check.", "Without the coupling, the valence edge at Γ has three levels within 186 meV. With it, the second pair of levels there lies 152 meV lower than the first, and the third 434 meV lower. The closest fit to one threefold level has a split-off energy of 331 meV. That doesn't count as a value, since without the coupling another level lies only 188 meV beyond them, and may be among those pairs.", "Without the coupling, the conduction edge isn't a threefold level that lies clear of the other bands, so it gets no split-off energy.", "The remaining notes are on the crystal's structure and ground state.", "In r²SCAN+rVV10, a gap as narrow as this crystal's is often half the real one, or less."]}, "run_times": {"this_property": ["r²SCAN single point, 2 runs (20 atoms): 12 s (16 k-points) and 37 s (60 k-points) on 4 vCPUs.", "r²SCAN single point with band energies (20 atoms, 32 k-points, bands at 64 k-points): 35 s on 16 vCPUs (AMD EPYC).", "r²SCAN single point with band energies (20 atoms, 32 k-points, bands at 5 k-points): 27 s on 4 vCPUs (AMD EPYC).", "r²SCAN+SOC single point with band energies (20 atoms, 32 k-points, with a search for the band edges over many further k-points): 44 s on 16 vCPUs (AMD EPYC).", "Together these used 26 vCPU-minutes."]}}